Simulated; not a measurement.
{"formula": "Zr5FeSb3", "space_group": "P6_3/mcm", "property": "surface energy and work function", "of": {"face": "(0 0 0 1)", "terminations": ["ZrFe (out of Zr2Fe), with Zr3Sb3 at 1.41 Å beneath it as cut", "Zr (out of Zr2Fe), with Zr3Sb3 at 1.46 Å, Zr2Fe at 2.94 Å and Zr3Sb3 at 4.36 Å beneath it as cut"]}, "method": {"name": "r²SCAN on a slab", "program": "dft", "known_error": "In our r²SCAN tests on four faces of Fe and Ni, work functions were 0.25 to 1.0 eV too low, and Fe's mean surface energy matched measurement; other magnets' are untested."}, "notes": ["The slab was started in the crystal's magnetic order, and no other was tried at the face.", "The surface stress is rough: in our test on one face of a metal, it went from 0.8 to 1.9 N/m with the mesh and the thickness.", "The moments are sizes, for each element's outermost atoms, however deep those lie. Each is within a sphere whose radius is about 0.4 of its atom's shortest bond, so a change in that bond at the face changes the value by that alone.", "The cut shares one plane's atoms unevenly between the two sides, and a face that ends in a whole plane can have very different values.", "The cut breaks 21.6 Zr–Zr (2.89 to 3.69 Å), 18.5 Zr–Sb (3.04 to 3.10 Å), 4.6 Zr–Fe (2.68 Å) and 1.5 Fe–Fe (3.06 Å) bonds per nm², for the two new faces together.", "The slab's two sides differ, so its energy and stress are their means, and any pair of numbers is in the order of the terminations.", "The slab is bare and stoichiometric. A learned potential (PET-OMat) chose its cut and starting positions, from which r²SCAN relaxed it, with its middle held. A reconstruction may have been missed, and no other thickness was tried.", "The values leave out spin–orbit coupling.", "The remaining notes are on the crystal's structure and ground state.", "r²SCAN puts the magnetic metals Cr, Fe and Co too low in energy beside many of their compounds, so one that has been made can seem unstable, most of all where that element is among its competing phases.", "A non-collinear magnetic order, of which none was calculated, may be lower.", "r²SCAN can give a metal moments that are too large, or that the real one lacks, and can choose the wrong order."], "caution": "The crystal's structure or ground state is in some doubt; see the notes after the results.", "structure": {"cell": {"a": 8.648, "c": 5.8}, "sites": [["Zr", "4d", "1/3", "2/3", 0], ["Zr", "6g", 0.2626, 0, 0.25], ["Fe", "2b", 0, 0, 0], ["Sb", "6g", 0.615, 0, 0.25]], "relaxed_in": "r²SCAN", "starting_structure": "a calculated one from the Materials Project", "slab": {"atoms": 72, "thickness_A": 11.6, "surface_cell": {"a": 8.65, "b": 14.97, "gamma": 90.0}}}, "values": {"mean_surface_energy_J_per_m2": 1.43, "work_function_eV": [3.39, 3.24], "mean_tensile_surface_stress_averaged_over_directions_N_per_m": 2.0, "outer_atoms_move_out_from_slab_middle_A": [{"Zr": -0.13, "Fe": 0.11}, {"Zr": -0.17}], "moment_within_spheres_of_topmost_atoms_μB": [{"Fe": 3.0}, {"Fe": 1.78}], "their_moment_within_spheres_in_the_crystal_μB": [{"Fe": 2.42}, {"Fe": 2.42}]}, "ground_state": {"method": "r²SCAN", "program": "dft", "energy_above_hull_meV_per_atom": 19, "magnetic_order": "antiferromagnetic"}, "notes_on_the_results": {"notes": ["Another cut of this face gives 1.38 J/m², as the mean of its two sides.", "The remaining notes are on the crystal's structure and ground state.", "In its magnetic order, a distortion shifts atoms by up to 0.08 Å, which is averaged out in the structure that is given."]}, "run_times": {"this_property": ["The learned potential PET-OMat, first guess at the structure, which DFT may not use (36 atoms): 8 s on 4 vCPUs (Intel Xeon).", "The learned potential PET-OMat, screening and relaxations of candidate slabs, 3 runs (at most 96 atoms): from 51 s (1 face) to 2.2 min (4 faces) on 16 vCPUs, summing to 4.3 min.", "r²SCAN relaxation in a fixed cell, 2 runs (72 atoms, spin-polarised, cell with vacuum): 8.7 min (16 k-points, 6 steps) and 9.8 min (15 k-points, 7 steps) on 16 vCPUs (AMD EPYC).", "r²SCAN relaxation in a fixed cell, 3 runs (72 atoms, spin-polarised, cell with vacuum): from 9.7 min (20 k-points, 7 steps) to 18 min (15 k-points, 8 steps) on 32 vCPUs, summing to 43 min.", "r²SCAN single point, 7 runs (spin-polarised): from 5.0 min (72 atoms, 28 k-points, cell with vacuum) to 22 min (72 atoms, 42 k-points, cell with vacuum) on 16 vCPUs (AMD EPYC), summing to 82 min.", "r²SCAN single point (72 atoms, 28 k-points, spin-polarised, cell with vacuum): 7.9 min on 32 vCPUs (AMD EPYC).", "Together these used 55 vCPU-hours.", "These runs were for 5 cuts of its faces together."]}}